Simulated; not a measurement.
{"formula": "LiGaAs2O7", "space_group": "C2", "property": "elastic stiffness", "method": {"name": "r²SCAN, from the stresses under small strains with the atoms relaxed, at 0 K", "program": "dft", "known_error": "In our tests of r²SCAN on semiconductors and insulators without moments, the bulk modulus was typically 6% from the measured one (167 crystals), and the shear modulus 4%, mostly too high (57)."}, "notes": ["The remaining notes are on the crystal's structure and ground state.", "The gap in r²SCAN is typically 20 to 30% too narrow, by our tests."], "caution": "Some of these results are doubtful; see the notes after them.", "structure": {"cell": {"a": 6.654, "b": 8.191, "c": 4.703, "beta": 104.17}, "sites": [["Li", "2a", 0, 0, 0], ["Ga", "2a", 0, 0.3752, 0], ["As", "4c", 0.2151, 0.7152, 0.4065], ["O", "2b", 0, 0.8014, 0.5], ["O", "4c", 0.1067, 0.1946, 0.2736], ["O", "4c", 0.1631, 0.5308, 0.2633], ["O", "4c", 0.25, 0.3578, 0.8336]], "relaxed_in": "r²SCAN", "starting_structure": "a calculated one from the Materials Project"}, "values": {"bulk_modulus_GPa": null, "shear_modulus_GPa": null, "young_modulus_GPa": null, "poisson_ratio": null, "elastically_stable": null, "elastic_constants_GPa": null, "density_g_per_cm3": 4.52}, "measured": ["Measured on LiGaAs2O7 (monoclinic): density 4.543 g/cm³ (X-ray density from lattice parameters)."], "ground_state": {"method": "r²SCAN", "program": "dft", "energy_above_hull_meV_per_atom": 0, "magnetic_order": "none"}, "notes_on_the_results": {"notes": ["A strain of about 1% moves atoms by up to 0.24 Å, too far for the stresses to be taken as linear in it, so there are no reliable elastic constants. The crystal is very soft along that motion, or unstable. Atoms of the site Li move furthest, one of them roughly along [10−1], under the strain ε₅ = +1.5%, ε₆ = −1.5% (x along a and y in the plane of a and b).", "A linear fit to the stresses all the same gives, in GPa, C₁₁ = 173, C₁₂ = 69.8, C₁₃ = 94.2, C₂₂ = 172, C₂₃ = 85.4, C₃₃ = 229, C₄₄ = 30.6, C₅₅ = 58.1, C₆₆ = 32.4, C₁₅ = −3.1, C₂₅ = 1.6, C₃₅ = 5.1, C₄₆ = 23.9 (atoms relaxed under strains of about 1%, x along a and y in the plane of a and b). Hill's mean of those gives a bulk modulus of 117 GPa and a shear modulus of 35.1 GPa. These numbers may be far off, and don't count as results."]}, "run_times": {"this_property": ["r²SCAN relaxation in a fixed cell for the elastic constants, 8 runs (11 atoms, 144 k-points): from 16 s (6 steps) to 36 s (10 steps) on 16 vCPUs (AMD EPYC), summing to 3.5 min."]}}